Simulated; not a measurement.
{"formula": "VRhPt", "space_group": "C2/m", "property": "Bader charges", "method": {"name": "r²SCAN, with Bader's analysis of the density", "program": "our DFT code", "known_error": "In our tests on over 100 crystals, our DFT code's and VASP's mean charges of an element differed by 0.01 e in the median, and by about 0.3 e at most, in perchlorates, where our DFT code's match a calculation with all the electrons."}, "notes": ["A Bader charge is not an oxidation state: in a salt it's usually smaller, and in an alloy it also counts how the atoms share the space.", "Our own script averages the atoms' charges, and gives any maximum of the density on a bond between two like atoms of a non-metal or metalloid to those atoms.", "Electrons between the atoms, as in an electride, count as an atom's unless the density has a maximum there.", "The values leave out spin–orbit coupling."], "caution": "The crystal's structure or ground state is in some doubt; see the notes after the results.", "structure": {"cell": {"a": 13.914, "b": 2.746, "c": 4.528, "beta": 102.01}, "sites": [["V", "4i", 0.1043, 0, 0.3101], ["Rh", "4i", 0.2485, 0, 0.7523], ["Pt", "4i", 0.4371, 0, 0.2164]], "relaxed_in": "r²SCAN", "starting_structure": "a calculated one from the Alexandria database"}, "values": {"mean_charges_e": {"V": 1.29, "Rh": -0.38, "Pt": -0.91}, "mean_basin_volumes_Å3": {"V": 9.0, "Rh": 15.0, "Pt": 18.3}}, "ground_state": {"method": "r²SCAN", "program": "our DFT code", "energy_above_hull_meV_per_atom": 26, "magnetic_order": "antiferromagnetic"}, "notes_on_the_results": {"notes": ["The remaining notes are on the crystal's structure and ground state.", "Only some starts reach its moments, and DFT often gives such a metal moments that the real one lacks, so this one's may not be real."]}, "run_times": {"this_property": ["Our DFT code, r²SCAN single point with Bader charges (6 atoms, 1,188 k-points, spin-polarised): 93 s on 16 vCPUs (AMD EPYC)."]}}